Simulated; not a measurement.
{"material": "amorphous Zr₀.₉Ga₀.₁O₁.₉₅ on GaN", "family": "amorphous insulators on GaN and silicon carbide", "design": {"channel": "GaN", "host": "Zr", "guest": "Ga", "share": 0.1, "nitrogen": 0}, "what": "one periodic stack of amorphous Zr₀.₉Ga₀.₁O₁.₉₅ and GaN(0001), with two interfaces", "formula": "Ga124Zr33H18N120O81", "method": "Quenched from the melt with the learned potential PET-MAD, and partly relaxed in r²SCAN with the channel's inner planes held. The barriers use this stack's line-up, HSE06 edges for the channel, and dielectric-dependent PBE0 edges for the vibrating glass. The channel is two mirrored halves, whose backs are capped with hydrogen and face each other across a gap.", "check_against_measurements": {"summary": "Barriers for holes were compared with 18 photoemission values from three groups, mostly of simple oxides on GaN. A change of insulator within one group's values was 0.63 eV off, against 1.03 eV for predicting no change, but among the metal oxides alone it was hardly better than predicting no change. Barriers for electrons failed the same check (1.6 eV off, no better than no change), and oxynitrides, the interface's own dipole and the other properties are unchecked.", "properties": {"barrier for holes": {"bar": "missed, with an error in a change of 0.63 eV, where 0.5 was allowed and predicting no change gives 1.03", "least_change_taken_as_resolved": "0.65 eV"}}, "failed": {"barrier for electrons": "an error in a change of 1.63 eV, against a bar of 0.50 and 1.60 for predicting no change"}}, "known_limit": "Against 12 measured cases on GaN and SiC, ten of this method's conduction edges were within about 0.8 eV, as often high as low. MgO's was about 3 eV too low, and that of an oxide of Al and Ti 1.5 eV too high. So a change in the barrier for electrons between insulators was no better than predicting none.", "caveats": ["By our own rule, a cell is partly crystallised if its cations' strongest Bragg peak is over half a perfect crystal's. Glassy ones have 0.15 to 0.4 of it, and some lie between.", "The hybrid's gaps of these glasses can miss those of real films by about 2 eV either way. Silica's is 9.9 eV against a measured 8.9 (Afanas'ev and Stesmans, 2000), and MgO's barriers on GaN are 2.3 eV for holes and 0.1 for electrons, against a measured 1.2 and 2.8 (Supardan and colleagues, 2019)."], "against_photoemission": "This very pair wasn't compared. In the check's ZrO₂ on GaN, the insulator's conduction edge over the channel's valence edge is 0.32 eV below one group's measured value, and the barrier for holes is 0.75 eV above one group's measured value. This design may miss by another amount.", "quench_ps": 13.8, "partly_crystallised": false, "strongest_bragg_peak_of_the_cations": 0.336, "barriers_ev": {"electrons": 1.612, "holes": 0.879}, "r2scan_gap_at_one_k_point_ev": 2.42, "largest_force_left_ev_angstrom": 0.092, "structure_from_learned_potential": {"lattice_angstrom": [[9.567, 5.524, 0.0], [-9.567, 5.524, 0.0], [0.0, 0.0, 44.783]], "sites_fractional": [["Ga", 0.0032, 0.5073, 0.6262], ["Ga", 0.1717, 0.8396, 0.6245], ["Ga", 0.0, 0.0061, 0.6253], ["Ga", 0.1697, 0.3371, 0.6243], ["Ga", 0.3338, 0.6693, 0.626], ["Ga", 0.3279, 0.1671, 0.625], ["Ga", 0.5036, 0.508, 0.6291], ["Ga", 0.6692, 0.8395, 0.6267], ["Ga", 0.5019, 0.0101, 0.6262], ["Ga", 0.6681, 0.3423, 0.6278], ["Ga", 0.8384, 0.6734, 0.6278], ["Ga", 0.8338, 0.1722, 0.6254], ["N", 0.1698, 0.6711, 0.6114], ["N", 0.3355, 0.0052, 0.6106], ["N", 0.1649, 0.1705, 0.6103], ["N", 0.3385, 0.5046, 0.6121], ["N", 0.5008, 0.8395, 0.6134], ["N", 0.4989, 0.3381, 0.6141], ["N", 0.6706, 0.6723, 0.6132], ["N", 0.8319, 0.0045, 0.6114], ["N", 0.6689, 0.1764, 0.6121], ["N", 0.8354, 0.5054, 0.6127], ["N", 0.0025, 0.839, 0.6125], ["N", 0.0017, 0.3392, 0.6124], ["Ga", 0.1672, 0.6669, 0.5681], ["Ga", 0.3338, 0.0006, 0.5678], ["Ga", 0.1663, 0.1668, 0.5676], ["Ga", 0.3349, 0.5007, 0.5685], ["Ga", 0.5003, 0.8343, 0.569], ["Ga", 0.5002, 0.3344, 0.5694], ["Ga", 0.6673, 0.6672, 0.5692], ["Ga", 0.8329, 0.0003, 0.5682], ["Ga", 0.6668, 0.1682, 0.5686], ["Ga", 0.8334, 0.5005, 0.5689], ["Ga", 0.9998, 0.8337, 0.5686], ["Ga", 0.0, 0.334, 0.5684], ["N", 0.0, 0.5, 0.5542], ["N", 0.1667, 0.8333, 0.5542], ["N", 0.0, 0.0, 0.5542], ["N", 0.1667, 0.3333, 0.5542], ["N", 0.3333, 0.6667, 0.5542], ["N", 0.3333, 0.1667, 0.5542], ["N", 0.5, 0.5, 0.5542], ["N", 0.6667, 0.8333, 0.5542], ["N", 0.5, 0.0, 0.5542], ["N", 0.6667, 0.3333, 0.5542], ["N", 0.8333, 0.6667, 0.5542], ["N", 0.8333, 0.1667, 0.5542], ["Ga", 0.0, 0.5, 0.5105], ["Ga", 0.1667, 0.8333, 0.5105], ["Ga", 0.0, 0.0, 0.5105], ["Ga", 0.1667, 0.3333, 0.5105], ["Ga", 0.3333, 0.6667, 0.5105], ["Ga", 0.3333, 0.1667, 0.5105], ["Ga", 0.5, 0.5, 0.5105], ["Ga", 0.6667, 0.8333, 0.5105], ["Ga", 0.5, 0.0, 0.5105], ["Ga", 0.6667, 0.3333, 0.5105], ["Ga", 0.8333, 0.6667, 0.5105], ["Ga", 0.8333, 0.1667, 0.5105], ["N", 0.1667, 0.6667, 0.4962], ["N", 0.3333, 1.0, 0.4962], ["N", 0.1667, 0.1667, 0.4962], ["N", 0.3333, 0.5, 0.4962], ["N", 0.5, 0.8333, 0.4962], ["N", 0.5, 0.3333, 0.4962], ["N", 0.6667, 0.6667, 0.4962], ["N", 0.8333, 1.0, 0.4962], ["N", 0.6667, 0.1667, 0.4962], ["N", 0.8333, 0.5, 0.4962], ["N", 0.0, 0.8333, 0.4962], ["N", 1.0, 0.3333, 0.4962], ["Ga", 0.1667, 0.6667, 0.4525], ["Ga", 0.3333, 1.0, 0.4525], ["Ga", 0.1667, 0.1667, 0.4525], ["Ga", 0.3333, 0.5, 0.4525], ["Ga", 0.5, 0.8333, 0.4525], ["Ga", 0.5, 0.3333, 0.4525], ["Ga", 0.6667, 0.6667, 0.4525], ["Ga", 0.8333, 1.0, 0.4525], ["Ga", 0.6667, 0.1667, 0.4525], ["Ga", 0.8333, 0.5, 0.4525], ["Ga", 0.0, 0.8333, 0.4525], ["Ga", 1.0, 0.3333, 0.4525], ["N", 0.0, 0.5, 0.4382], ["N", 0.1667, 0.8333, 0.4382], ["N", 0.0, 0.0, 0.4382], ["N", 0.1667, 0.3333, 0.4382], ["N", 0.3333, 0.6667, 0.4382], ["N", 0.3333, 0.1667, 0.4382], ["N", 0.5, 0.5, 0.4382], ["N", 0.6667, 0.8333, 0.4382], ["N", 0.5, 0.0, 0.4382], ["N", 0.6667, 0.3333, 0.4382], ["N", 0.8333, 0.6667, 0.4382], ["N", 0.8333, 0.1667, 0.4382], ["Ga", 0.0, 0.5, 0.3945], ["Ga", 0.1667, 0.8333, 0.3945], ["Ga", 0.0, 0.0, 0.3945], ["Ga", 0.1667, 0.3333, 0.3945], ["Ga", 0.3333, 0.6667, 0.3945], ["Ga", 0.3333, 0.1667, 0.3945], ["Ga", 0.5, 0.5, 0.3945], ["Ga", 0.6667, 0.8333, 0.3945], ["Ga", 0.5, 0.0, 0.3945], ["Ga", 0.6667, 0.3333, 0.3945], ["Ga", 0.8333, 0.6667, 0.3945], ["Ga", 0.8333, 0.1667, 0.3945], ["N", 0.1667, 0.6667, 0.3802], ["N", 0.3333, 1.0, 0.3802], ["N", 0.1667, 0.1667, 0.3802], ["N", 0.3333, 0.5, 0.3802], ["N", 0.5, 0.8333, 0.3802], ["N", 0.5, 0.3333, 0.3802], ["N", 0.6667, 0.6667, 0.3802], ["N", 0.8333, 1.0, 0.3802], ["N", 0.6667, 0.1667, 0.3802], ["N", 0.8333, 0.5, 0.3802], ["N", 0.0, 0.8333, 0.3802], ["N", 1.0, 0.3333, 0.3802], ["H", 0.3333, 1.0, 0.3575], ["H", 0.1667, 0.1667, 0.3575], ["H", 0.3333, 0.5, 0.3575], ["H", 0.5, 0.8333, 0.3575], ["H", 0.6667, 0.6667, 0.3575], ["H", 0.6667, 0.1667, 0.3575], ["H", 0.8333, 0.5, 0.3575], ["H", 0.0, 0.8333, 0.3575], ["H", 1.0, 0.3333, 0.3575], ["Ga", 0.9984, 0.49, 0.0025], ["Ga", 0.1672, 0.8257, 0.9991], ["Ga", 0.9942, 0.9871, 0.997], ["Ga", 0.1647, 0.3266, 0.9986], ["Ga", 0.33, 0.6571, 0.9997], ["Ga", 0.3324, 0.1596, 0.9988], ["Ga", 0.4982, 0.4945, 0.0008], ["Ga", 0.6662, 0.8251, 0.002], ["Ga", 0.5037, 0.997, 0.0014], ["Ga", 0.6668, 0.3255, 0.0038], ["Ga", 0.8318, 0.6555, 0.0014], ["Ga", 0.835, 0.1611, 0.0002], ["N", 0.166, 0.661, 0.0143], ["N", 0.3334, 0.994, 0.0138], ["N", 0.1623, 0.1557, 0.0117], ["N", 0.3297, 0.4924, 0.0146], ["N", 0.498, 0.8257, 0.0139], ["N", 0.4962, 0.3261, 0.0143], ["N", 0.6671, 0.6597, 0.0151], ["N", 0.8348, 0.992, 0.0142], ["N", 0.6694, 0.1601, 0.0162], ["N", 0.8331, 0.4937, 0.0161], ["N", 0.0001, 0.8263, 0.0132], ["N", 0.0, 0.3243, 0.0154], ["Ga", 0.167, 0.6665, 0.0579], ["Ga", 0.3332, 0.9994, 0.0576], ["Ga", 0.1657, 0.1651, 0.0567], ["Ga", 0.3323, 0.4989, 0.0578], ["Ga", 0.4994, 0.832, 0.0579], ["Ga", 0.4988, 0.3324, 0.058], ["Ga", 0.6668, 0.6656, 0.0584], ["Ga", 0.8345, 0.9994, 0.0578], ["Ga", 0.6676, 0.1656, 0.0589], ["Ga", 0.8337, 0.4998, 0.059], ["Ga", 0.0004, 0.8332, 0.0574], ["Ga", 0.0002, 0.3317, 0.0583], ["N", 0.0, 0.5, 0.0723], ["N", 0.1667, 0.8333, 0.0723], ["N", 0.0, 0.0, 0.0723], ["N", 0.1667, 0.3333, 0.0723], ["N", 0.3333, 0.6667, 0.0723], ["N", 0.3333, 0.1667, 0.0723], ["N", 0.5, 0.5, 0.0723], ["N", 0.6667, 0.8333, 0.0723], ["N", 0.5, 0.0, 0.0723], ["N", 0.6667, 0.3333, 0.0723], ["N", 0.8333, 0.6667, 0.0723], ["N", 0.8333, 0.1667, 0.0723], ["Ga", 0.0, 0.5, 0.116], ["Ga", 0.1667, 0.8333, 0.116], ["Ga", 0.0, 0.0, 0.116], ["Ga", 0.1667, 0.3333, 0.116], ["Ga", 0.3333, 0.6667, 0.116], ["Ga", 0.3333, 0.1667, 0.116], ["Ga", 0.5, 0.5, 0.116], ["Ga", 0.6667, 0.8333, 0.116], ["Ga", 0.5, 0.0, 0.116], ["Ga", 0.6667, 0.3333, 0.116], ["Ga", 0.8333, 0.6667, 0.116], ["Ga", 0.8333, 0.1667, 0.116], ["N", 0.1667, 0.6667, 0.1303], ["N", 0.3333, 1.0, 0.1303], ["N", 0.1667, 0.1667, 0.1303], ["N", 0.3333, 0.5, 0.1303], ["N", 0.5, 0.8333, 0.1303], ["N", 0.5, 0.3333, 0.1303], ["N", 0.6667, 0.6667, 0.1303], ["N", 0.8333, 1.0, 0.1303], ["N", 0.6667, 0.1667, 0.1303], ["N", 0.8333, 0.5, 0.1303], ["N", 0.0, 0.8333, 0.1303], ["N", 1.0, 0.3333, 0.1303], ["Ga", 0.1667, 0.6667, 0.174], ["Ga", 0.3333, 1.0, 0.174], ["Ga", 0.1667, 0.1667, 0.174], ["Ga", 0.3333, 0.5, 0.174], ["Ga", 0.5, 0.8333, 0.174], ["Ga", 0.5, 0.3333, 0.174], ["Ga", 0.6667, 0.6667, 0.174], ["Ga", 0.8333, 1.0, 0.174], ["Ga", 0.6667, 0.1667, 0.174], ["Ga", 0.8333, 0.5, 0.174], ["Ga", 0.0, 0.8333, 0.174], ["Ga", 1.0, 0.3333, 0.174], ["N", 0.0, 0.5, 0.1883], ["N", 0.1667, 0.8333, 0.1883], ["N", 0.0, 0.0, 0.1883], ["N", 0.1667, 0.3333, 0.1883], ["N", 0.3333, 0.6667, 0.1883], ["N", 0.3333, 0.1667, 0.1883], ["N", 0.5, 0.5, 0.1883], ["N", 0.6667, 0.8333, 0.1883], ["N", 0.5, 0.0, 0.1883], ["N", 0.6667, 0.3333, 0.1883], ["N", 0.8333, 0.6667, 0.1883], ["N", 0.8333, 0.1667, 0.1883], ["Ga", 0.0, 0.5, 0.232], ["Ga", 0.1667, 0.8333, 0.232], ["Ga", 0.0, 0.0, 0.232], ["Ga", 0.1667, 0.3333, 0.232], ["Ga", 0.3333, 0.6667, 0.232], ["Ga", 0.3333, 0.1667, 0.232], ["Ga", 0.5, 0.5, 0.232], ["Ga", 0.6667, 0.8333, 0.232], ["Ga", 0.5, 0.0, 0.232], ["Ga", 0.6667, 0.3333, 0.232], ["Ga", 0.8333, 0.6667, 0.232], ["Ga", 0.8333, 0.1667, 0.232], ["N", 0.1667, 0.6667, 0.2463], ["N", 0.3333, 1.0, 0.2463], ["N", 0.1667, 0.1667, 0.2463], ["N", 0.3333, 0.5, 0.2463], ["N", 0.5, 0.8333, 0.2463], ["N", 0.5, 0.3333, 0.2463], ["N", 0.6667, 0.6667, 0.2463], ["N", 0.8333, 1.0, 0.2463], ["N", 0.6667, 0.1667, 0.2463], ["N", 0.8333, 0.5, 0.2463], ["N", 0.0, 0.8333, 0.2463], ["N", 1.0, 0.3333, 0.2463], ["H", 0.3333, 1.0, 0.269], ["H", 0.1667, 0.1667, 0.269], ["H", 0.3333, 0.5, 0.269], ["H", 0.5, 0.8333, 0.269], ["H", 0.6667, 0.6667, 0.269], ["H", 0.6667, 0.1667, 0.269], ["H", 0.8333, 0.5, 0.269], ["H", 0.0, 0.8333, 0.269], ["H", 1.0, 0.3333, 0.269], ["O", 0.7318, 0.1584, 0.7733], ["Zr", 0.1259, 0.1692, 0.6949], ["Zr", 0.6818, 0.9901, 0.9354], ["Zr", 0.4579, 0.605, 0.9283], ["Zr", 0.1983, 0.8781, 0.7698], ["O", 0.4994, 0.0551, 0.666], ["O", 0.4133, 0.0547, 0.7689], ["O", 0.0922, 0.8518, 0.8939], ["O", 0.241, 0.204, 0.8396], ["O", 0.9054, 0.2171, 0.8317], ["O", 0.6706, 0.849, 0.6687], ["Zr", 0.675, 0.5298, 0.6987], ["O", 0.2679, 0.5162, 0.9049], ["O", 0.4438, 0.4408, 0.9009], ["Zr", 0.4733, 0.0959, 0.8153], ["Ga", 0.6933, 0.8221, 0.8698], ["Zr", 0.4805, 0.9489, 0.8777], ["O", 0.8319, 0.335, 0.7247], ["O", 0.0795, 0.6668, 0.7759], ["Zr", 0.8569, 0.7761, 0.8193], ["O", 0.5107, 0.2802, 0.796], ["O", 0.3956, 0.0587, 0.8587], ["O", 0.6688, 0.3167, 0.9631], ["O", 0.515, 0.7918, 0.8586], ["O", 0.3345, 0.1414, 0.9566], ["Zr", 0.4156, 0.2338, 0.7533], ["O", 0.6766, 0.3652, 0.6702], ["O", 0.5371, 0.0225, 0.9607], ["O", 0.1131, 0.5565, 0.839], ["O", 0.3313, 0.6384, 0.6671], ["O", 0.0316, 0.9779, 0.8255], ["Zr", 0.1304, 0.1524, 0.798], ["O", 0.6659, 0.8857, 0.7689], ["Zr", 0.5451, 0.9715, 0.7517], ["O", 0.2588, 0.9418, 0.8149], ["O", 0.0321, 0.5334, 0.6674], ["O", 0.3483, 0.4732, 0.8457], ["O", 0.2145, 0.1258, 0.8953], ["O", 0.9793, 0.0226, 0.6656], ["O", 0.2807, 0.1631, 0.7176], ["Zr", 0.5159, 0.1713, 0.9346], ["O", 0.4937, 0.5161, 0.961], ["Zr", 0.0327, 0.6971, 0.694], ["Zr", 0.2698, 0.758, 0.9265], ["Zr", 0.164, 0.4864, 0.6927], ["O", 0.6213, 0.6111, 0.7945], ["O", 0.2713, 0.763, 0.8749], ["O", 0.0777, 0.5932, 0.915], ["Zr", 0.9016, 0.5019, 0.7543], ["O", 0.6315, 0.3498, 0.911], ["O", 0.6742, 0.8204, 0.9598], ["O", 0.5516, 0.3873, 0.848], ["Zr", 0.0798, 0.4009, 0.9282], ["O", 0.769, 0.9881, 0.8932], ["O", 0.171, 0.3339, 0.6658], ["O", 0.8692, 0.409, 0.8595], ["Zr", 0.828, 0.465, 0.9345], ["O", 0.7745, 0.9019, 0.8316], ["O", 0.0058, 0.749, 0.8411], ["O", 0.3157, 0.3292, 0.7804], ["O", 0.863, 0.6139, 0.7237], ["Zr", 0.325, 0.6395, 0.8419], ["O", 0.5034, 0.1204, 0.72], ["Ga", 0.699, 0.7397, 0.7623], ["Zr", 0.4994, 0.7042, 0.697], ["O", 0.0915, 0.3132, 0.7198], ["O", 0.4846, 0.854, 0.7138], ["O", 0.188, 0.8403, 0.6657], ["O", 0.5334, 0.5406, 0.6705], ["O", 0.9413, 0.0535, 0.7186], ["O", 0.0527, 0.2751, 0.8889], ["O", 0.3251, 0.5685, 0.7245], ["Zr", 0.6376, 0.5014, 0.883], ["O", 0.819, 0.4544, 0.7949], ["O", 0.3556, 0.975, 0.9153], ["O", 0.8573, 0.6681, 0.6691], ["O", 0.7222, 0.0659, 0.7187], ["O", 0.6259, 0.1059, 0.9055], ["O", 0.5772, 0.3923, 0.7313], ["Zr", 0.9021, 0.1958, 0.7444], ["O", 0.6471, 0.0943, 0.8471], ["O", 0.3337, 0.8069, 0.7594], ["O", 0.2703, 0.1272, 0.6643], ["O", 0.3349, 0.6179, 0.7989], ["Zr", 0.8297, 0.2121, 0.8757], ["O", 0.8221, 0.635, 0.9594], ["Zr", 0.4736, 0.436, 0.8126], ["O", 0.4808, 0.8169, 0.9164], ["Zr", 0.7401, 0.0353, 0.8076], ["O", 0.847, 0.5871, 0.8979], ["O", 0.947, 0.119, 0.7818], ["O", 0.9778, 0.9357, 0.9529], ["Zr", 0.0245, 0.632, 0.8727], ["O", 0.1832, 0.0576, 0.7696], ["Zr", 0.2293, 0.5997, 0.7616], ["Zr", 0.1762, 0.9793, 0.8543], ["O", 0.5267, 0.9563, 0.802], ["O", 0.8767, 0.7863, 0.7756], ["O", 0.0905, 0.5826, 0.7225], ["Zr", 0.2534, 0.318, 0.8789], ["O", 0.153, 0.3259, 0.958], ["O", 0.0257, 0.4083, 0.7728], ["O", 0.6411, 0.6772, 0.7234], ["O", 0.8123, 0.1617, 0.6667], ["Ga", 0.8138, 0.007, 0.6866], ["Zr", 0.3245, 0.0188, 0.6923], ["Zr", 0.1664, 0.9847, 0.9289], ["O", 0.7154, 0.6744, 0.8548], ["Ga", 0.801, 0.7731, 0.9415], ["O", 0.1779, 0.8293, 0.9573], ["Zr", 0.6785, 0.2038, 0.6939], ["Zr", 0.9435, 0.4067, 0.8169], ["O", 0.8722, 0.3225, 0.9145], ["O", 0.1664, 0.8716, 0.7213], ["O", 0.8305, 0.1277, 0.9602], ["O", 0.9774, 0.4628, 0.9624], ["O", 0.6704, 0.7022, 0.9095], ["O", 0.3179, 0.6498, 0.958]]}, "structure_after_r2scan": {"lattice_angstrom": [[9.567, 5.524, 0.0], [-9.567, 5.524, 0.0], [0.0, 0.0, 44.783]], "sites_fractional": [["Ga", 0.0019, 0.5069, 0.6261], ["Ga", 0.1709, 0.8391, 0.6245], ["Ga", 0.999, 0.006, 0.6255], ["Ga", 0.1686, 0.3366, 0.6244], ["Ga", 0.3328, 0.6688, 0.6261], ["Ga", 0.3266, 0.1665, 0.6252], ["Ga", 0.5025, 0.5076, 0.6291], ["Ga", 0.6682, 0.839, 0.6269], ["Ga", 0.5008, 0.0101, 0.6263], ["Ga", 0.6671, 0.342, 0.6278], ["Ga", 0.8373, 0.673, 0.6275], ["Ga", 0.8324, 0.1716, 0.6254], ["N", 0.1689, 0.6707, 0.6113], ["N", 0.3345, 0.0051, 0.6106], ["N", 0.1638, 0.1701, 0.6103], ["N", 0.3374, 0.5042, 0.6121], ["N", 0.5, 0.8393, 0.6135], ["N", 0.4978, 0.3377, 0.6141], ["N", 0.6696, 0.6722, 0.6131], ["N", 0.8308, 0.004, 0.6114], ["N", 0.6678, 0.1763, 0.612], ["N", 0.8344, 0.505, 0.6125], ["N", 0.0019, 0.8392, 0.6124], ["N", 0.0007, 0.3388, 0.6123], ["Ga", 0.1672, 0.6669, 0.5682], ["Ga", 0.3338, 0.0006, 0.5679], ["Ga", 0.1662, 0.1668, 0.5677], ["Ga", 0.3348, 0.5006, 0.5687], ["Ga", 0.5001, 0.8344, 0.5692], ["Ga", 0.5, 0.3344, 0.5695], ["Ga", 0.6671, 0.6672, 0.5693], ["Ga", 0.8327, 0.0002, 0.5683], ["Ga", 0.6667, 0.1683, 0.5687], ["Ga", 0.8333, 0.5005, 0.5689], ["Ga", 0.9998, 0.8338, 0.5687], ["Ga", 0.9999, 0.334, 0.5686], ["N", 0.0, 0.5, 0.5542], ["N", 0.1667, 0.8333, 0.5542], ["N", 0.0, 0.0, 0.5542], ["N", 0.1667, 0.3333, 0.5542], ["N", 0.3333, 0.6667, 0.5542], ["N", 0.3333, 0.1667, 0.5542], ["N", 0.5, 0.5, 0.5542], ["N", 0.6667, 0.8333, 0.5542], ["N", 0.5, 0.0, 0.5542], ["N", 0.6667, 0.3333, 0.5542], ["N", 0.8333, 0.6667, 0.5542], ["N", 0.8333, 0.1667, 0.5542], ["Ga", 0.0, 0.5, 0.5105], ["Ga", 0.1667, 0.8333, 0.5105], ["Ga", 0.0, 0.0, 0.5105], ["Ga", 0.1667, 0.3333, 0.5105], ["Ga", 0.3333, 0.6667, 0.5105], ["Ga", 0.3333, 0.1667, 0.5105], ["Ga", 0.5, 0.5, 0.5105], ["Ga", 0.6667, 0.8333, 0.5105], ["Ga", 0.5, 0.0, 0.5105], ["Ga", 0.6667, 0.3333, 0.5105], ["Ga", 0.8333, 0.6667, 0.5105], ["Ga", 0.8333, 0.1667, 0.5105], ["N", 0.1667, 0.6667, 0.4962], ["N", 0.3333, 1.0, 0.4962], ["N", 0.1667, 0.1667, 0.4962], ["N", 0.3333, 0.5, 0.4962], ["N", 0.5, 0.8333, 0.4962], ["N", 0.5, 0.3333, 0.4962], ["N", 0.6667, 0.6667, 0.4962], ["N", 0.8333, 1.0, 0.4962], ["N", 0.6667, 0.1667, 0.4962], ["N", 0.8333, 0.5, 0.4962], ["N", 0.0, 0.8333, 0.4962], ["N", 1.0, 0.3333, 0.4962], ["Ga", 0.1667, 0.6667, 0.4525], ["Ga", 0.3333, 1.0, 0.4525], ["Ga", 0.1667, 0.1667, 0.4525], ["Ga", 0.3333, 0.5, 0.4525], ["Ga", 0.5, 0.8333, 0.4525], ["Ga", 0.5, 0.3333, 0.4525], ["Ga", 0.6667, 0.6667, 0.4525], ["Ga", 0.8333, 1.0, 0.4525], ["Ga", 0.6667, 0.1667, 0.4525], ["Ga", 0.8333, 0.5, 0.4525], ["Ga", 0.0, 0.8333, 0.4525], ["Ga", 1.0, 0.3333, 0.4525], ["N", 0.0, 0.5, 0.4382], ["N", 0.1667, 0.8333, 0.4382], ["N", 0.0, 0.0, 0.4382], ["N", 0.1667, 0.3333, 0.4382], ["N", 0.3333, 0.6667, 0.4382], ["N", 0.3333, 0.1667, 0.4382], ["N", 0.5, 0.5, 0.4382], ["N", 0.6667, 0.8333, 0.4382], ["N", 0.5, 0.0, 0.4382], ["N", 0.6667, 0.3333, 0.4382], ["N", 0.8333, 0.6667, 0.4382], ["N", 0.8333, 0.1667, 0.4382], ["Ga", 0.0, 0.5, 0.3945], ["Ga", 0.1667, 0.8333, 0.3945], ["Ga", 0.0, 0.0, 0.3945], ["Ga", 0.1667, 0.3333, 0.3945], ["Ga", 0.3333, 0.6667, 0.3945], ["Ga", 0.3333, 0.1667, 0.3945], ["Ga", 0.5, 0.5, 0.3945], ["Ga", 0.6667, 0.8333, 0.3945], ["Ga", 0.5, 0.0, 0.3945], ["Ga", 0.6667, 0.3333, 0.3945], ["Ga", 0.8333, 0.6667, 0.3945], ["Ga", 0.8333, 0.1667, 0.3945], ["N", 0.1667, 0.6667, 0.3802], ["N", 0.3333, 1.0, 0.3802], ["N", 0.1667, 0.1667, 0.3802], ["N", 0.3333, 0.5, 0.3802], ["N", 0.5, 0.8333, 0.3802], ["N", 0.5, 0.3333, 0.3802], ["N", 0.6667, 0.6667, 0.3802], ["N", 0.8333, 1.0, 0.3802], ["N", 0.6667, 0.1667, 0.3802], ["N", 0.8333, 0.5, 0.3802], ["N", 0.0, 0.8333, 0.3802], ["N", 1.0, 0.3333, 0.3802], ["H", 0.3333, 1.0, 0.3575], ["H", 0.1667, 0.1667, 0.3575], ["H", 0.3333, 0.5, 0.3575], ["H", 0.5, 0.8333, 0.3575], ["H", 0.6667, 0.6667, 0.3575], ["H", 0.6667, 0.1667, 0.3575], ["H", 0.8333, 0.5, 0.3575], ["H", 0.0, 0.8333, 0.3575], ["H", 1.0, 0.3333, 0.3575], ["Ga", 0.9987, 0.4922, 0.0023], ["Ga", 0.1676, 0.8287, 0.9991], ["Ga", 0.9943, 0.9893, 0.9971], ["Ga", 0.1647, 0.3289, 0.9983], ["Ga", 0.3299, 0.6595, 0.9994], ["Ga", 0.3327, 0.1623, 0.9988], ["Ga", 0.4982, 0.4974, 0.0005], ["Ga", 0.6661, 0.8277, 0.002], ["Ga", 0.5043, 0.9997, 0.0012], ["Ga", 0.6672, 0.3279, 0.0036], ["Ga", 0.832, 0.658, 0.0014], ["Ga", 0.8354, 0.1632, 0.0001], ["N", 0.1661, 0.6634, 0.0142], ["N", 0.3342, 0.9967, 0.0139], ["N", 0.1626, 0.1581, 0.0117], ["N", 0.3297, 0.4948, 0.0145], ["N", 0.498, 0.828, 0.0138], ["N", 0.4969, 0.329, 0.0142], ["N", 0.6674, 0.6622, 0.0152], ["N", 0.835, 0.9941, 0.0143], ["N", 0.6701, 0.1627, 0.0161], ["N", 0.8335, 0.4959, 0.016], ["N", 0.0003, 0.8285, 0.0133], ["N", 0.0004, 0.3265, 0.0153], ["Ga", 0.167, 0.6668, 0.0578], ["Ga", 0.3334, 0.9998, 0.0576], ["Ga", 0.1656, 0.1654, 0.0566], ["Ga", 0.3322, 0.4991, 0.0577], ["Ga", 0.4993, 0.8324, 0.0578], ["Ga", 0.4987, 0.3327, 0.0579], ["Ga", 0.6667, 0.6659, 0.0583], ["Ga", 0.8345, 0.9998, 0.0578], ["Ga", 0.6677, 0.1659, 0.0588], ["Ga", 0.8337, 0.5, 0.0589], ["Ga", 0.0004, 0.8335, 0.0574], ["Ga", 0.0002, 0.3319, 0.0581], ["N", 0.0, 0.5, 0.0723], ["N", 0.1667, 0.8333, 0.0723], ["N", 0.0, 0.0, 0.0723], ["N", 0.1667, 0.3333, 0.0723], ["N", 0.3333, 0.6667, 0.0723], ["N", 0.3333, 0.1667, 0.0723], ["N", 0.5, 0.5, 0.0723], ["N", 0.6667, 0.8333, 0.0723], ["N", 0.5, 0.0, 0.0723], ["N", 0.6667, 0.3333, 0.0723], ["N", 0.8333, 0.6667, 0.0723], ["N", 0.8333, 0.1667, 0.0723], ["Ga", 0.0, 0.5, 0.116], ["Ga", 0.1667, 0.8333, 0.116], ["Ga", 0.0, 0.0, 0.116], ["Ga", 0.1667, 0.3333, 0.116], ["Ga", 0.3333, 0.6667, 0.116], ["Ga", 0.3333, 0.1667, 0.116], ["Ga", 0.5, 0.5, 0.116], ["Ga", 0.6667, 0.8333, 0.116], ["Ga", 0.5, 0.0, 0.116], ["Ga", 0.6667, 0.3333, 0.116], ["Ga", 0.8333, 0.6667, 0.116], ["Ga", 0.8333, 0.1667, 0.116], ["N", 0.1667, 0.6667, 0.1303], ["N", 0.3333, 1.0, 0.1303], ["N", 0.1667, 0.1667, 0.1303], ["N", 0.3333, 0.5, 0.1303], ["N", 0.5, 0.8333, 0.1303], ["N", 0.5, 0.3333, 0.1303], ["N", 0.6667, 0.6667, 0.1303], ["N", 0.8333, 1.0, 0.1303], ["N", 0.6667, 0.1667, 0.1303], ["N", 0.8333, 0.5, 0.1303], ["N", 0.0, 0.8333, 0.1303], ["N", 1.0, 0.3333, 0.1303], ["Ga", 0.1667, 0.6667, 0.174], ["Ga", 0.3333, 1.0, 0.174], ["Ga", 0.1667, 0.1667, 0.174], ["Ga", 0.3333, 0.5, 0.174], ["Ga", 0.5, 0.8333, 0.174], ["Ga", 0.5, 0.3333, 0.174], ["Ga", 0.6667, 0.6667, 0.174], ["Ga", 0.8333, 1.0, 0.174], ["Ga", 0.6667, 0.1667, 0.174], ["Ga", 0.8333, 0.5, 0.174], ["Ga", 0.0, 0.8333, 0.174], ["Ga", 1.0, 0.3333, 0.174], ["N", 0.0, 0.5, 0.1883], ["N", 0.1667, 0.8333, 0.1883], ["N", 0.0, 0.0, 0.1883], ["N", 0.1667, 0.3333, 0.1883], ["N", 0.3333, 0.6667, 0.1883], ["N", 0.3333, 0.1667, 0.1883], ["N", 0.5, 0.5, 0.1883], ["N", 0.6667, 0.8333, 0.1883], ["N", 0.5, 0.0, 0.1883], ["N", 0.6667, 0.3333, 0.1883], ["N", 0.8333, 0.6667, 0.1883], ["N", 0.8333, 0.1667, 0.1883], ["Ga", 0.0, 0.5, 0.232], ["Ga", 0.1667, 0.8333, 0.232], ["Ga", 0.0, 0.0, 0.232], ["Ga", 0.1667, 0.3333, 0.232], ["Ga", 0.3333, 0.6667, 0.232], ["Ga", 0.3333, 0.1667, 0.232], ["Ga", 0.5, 0.5, 0.232], ["Ga", 0.6667, 0.8333, 0.232], ["Ga", 0.5, 0.0, 0.232], ["Ga", 0.6667, 0.3333, 0.232], ["Ga", 0.8333, 0.6667, 0.232], ["Ga", 0.8333, 0.1667, 0.232], ["N", 0.1667, 0.6667, 0.2463], ["N", 0.3333, 1.0, 0.2463], ["N", 0.1667, 0.1667, 0.2463], ["N", 0.3333, 0.5, 0.2463], ["N", 0.5, 0.8333, 0.2463], ["N", 0.5, 0.3333, 0.2463], ["N", 0.6667, 0.6667, 0.2463], ["N", 0.8333, 1.0, 0.2463], ["N", 0.6667, 0.1667, 0.2463], ["N", 0.8333, 0.5, 0.2463], ["N", 0.0, 0.8333, 0.2463], ["N", 1.0, 0.3333, 0.2463], ["H", 0.3333, 1.0, 0.269], ["H", 0.1667, 0.1667, 0.269], ["H", 0.3333, 0.5, 0.269], ["H", 0.5, 0.8333, 0.269], ["H", 0.6667, 0.6667, 0.269], ["H", 0.6667, 0.1667, 0.269], ["H", 0.8333, 0.5, 0.269], ["H", 0.0, 0.8333, 0.269], ["H", 1.0, 0.3333, 0.269], ["O", 0.7261, 0.159, 0.7726], ["Zr", 0.1236, 0.17, 0.6951], ["Zr", 0.6823, 0.995, 0.9352], ["Zr", 0.4568, 0.6106, 0.9282], ["Zr", 0.1946, 0.8805, 0.7694], ["O", 0.4971, 0.0567, 0.6658], ["O", 0.4083, 0.0573, 0.7688], ["O", 0.0935, 0.8573, 0.8944], ["O", 0.2415, 0.2102, 0.8393], ["O", 0.9029, 0.2263, 0.8313], ["O", 0.6679, 0.849, 0.6688], ["Zr", 0.6748, 0.533, 0.6984], ["O", 0.2673, 0.5232, 0.9047], ["O", 0.4436, 0.4483, 0.9006], ["Zr", 0.4689, 0.0991, 0.815], ["Ga", 0.6941, 0.8306, 0.8695], ["Zr", 0.4807, 0.9565, 0.8777], ["O", 0.8303, 0.3365, 0.7244], ["O", 0.0756, 0.6693, 0.7755], ["Zr", 0.8558, 0.782, 0.8196], ["O", 0.505, 0.2832, 0.796], ["O", 0.3936, 0.0626, 0.8586], ["O", 0.6688, 0.3214, 0.963], ["O", 0.5154, 0.7994, 0.8586], ["O", 0.3348, 0.1468, 0.9568], ["Zr", 0.4153, 0.2375, 0.7531], ["O", 0.6758, 0.3665, 0.6699], ["O", 0.5364, 0.0257, 0.9605], ["O", 0.1138, 0.5672, 0.8395], ["O", 0.3288, 0.6393, 0.6671], ["O", 0.0284, 0.9839, 0.8263], ["Zr", 0.1277, 0.1556, 0.7979], ["O", 0.664, 0.8891, 0.7687], ["Zr", 0.5416, 0.9729, 0.7518], ["O", 0.2543, 0.9469, 0.8146], ["O", 0.0292, 0.5338, 0.6672], ["O", 0.345, 0.4787, 0.8455], ["O", 0.2121, 0.1313, 0.8954], ["O", 0.9772, 0.0253, 0.6656], ["O", 0.2786, 0.1641, 0.7178], ["Zr", 0.5163, 0.177, 0.9346], ["O", 0.4931, 0.5224, 0.9609], ["Zr", 0.0309, 0.6988, 0.6938], ["Zr", 0.2709, 0.766, 0.9264], ["Zr", 0.1607, 0.4867, 0.6926], ["O", 0.614, 0.6138, 0.7947], ["O", 0.2725, 0.7714, 0.8753], ["O", 0.0784, 0.6001, 0.9153], ["Zr", 0.8974, 0.5031, 0.754], ["O", 0.6302, 0.3548, 0.9108], ["O", 0.6744, 0.8259, 0.9599], ["O", 0.5504, 0.3964, 0.8479], ["Zr", 0.0794, 0.4073, 0.9281], ["O", 0.7705, 0.9953, 0.8931], ["O", 0.1682, 0.3343, 0.6658], ["O", 0.8696, 0.4172, 0.8596], ["Zr", 0.8273, 0.4702, 0.9345], ["O", 0.7724, 0.9083, 0.8311], ["O", 0.004, 0.755, 0.8416], ["O", 0.3121, 0.3317, 0.7797], ["O", 0.8618, 0.6164, 0.7233], ["Zr", 0.3246, 0.6469, 0.8421], ["O", 0.5008, 0.1207, 0.72], ["Ga", 0.6951, 0.7416, 0.7626], ["Zr", 0.4963, 0.7049, 0.6972], ["O", 0.0885, 0.314, 0.7197], ["O", 0.4817, 0.8546, 0.7137], ["O", 0.1868, 0.8408, 0.6655], ["O", 0.5313, 0.541, 0.6703], ["O", 0.9379, 0.0552, 0.7187], ["O", 0.0524, 0.2831, 0.8882], ["O", 0.3214, 0.5693, 0.7244], ["Zr", 0.6372, 0.5074, 0.8828], ["O", 0.8168, 0.4579, 0.7946], ["O", 0.3562, 0.9831, 0.9153], ["O", 0.8559, 0.6697, 0.6686], ["O", 0.7192, 0.0678, 0.7184], ["O", 0.6273, 0.1124, 0.9057], ["O", 0.5778, 0.3928, 0.7307], ["Zr", 0.8991, 0.1976, 0.7444], ["O", 0.6459, 0.0996, 0.8471], ["O", 0.3302, 0.8085, 0.7592], ["O", 0.2682, 0.1275, 0.6643], ["O", 0.3283, 0.6184, 0.799], ["Zr", 0.8309, 0.2207, 0.8754], ["O", 0.8195, 0.6381, 0.9596], ["Zr", 0.4665, 0.4387, 0.8125], ["O", 0.4812, 0.8233, 0.9164], ["Zr", 0.7372, 0.0419, 0.8076], ["O", 0.8466, 0.5925, 0.8981], ["O", 0.9442, 0.1241, 0.7822], ["O", 0.9772, 0.9391, 0.9532], ["Zr", 0.0261, 0.6405, 0.8732], ["O", 0.1745, 0.0563, 0.7696], ["Zr", 0.2256, 0.6016, 0.7615], ["Zr", 0.1747, 0.9849, 0.8543], ["O", 0.5232, 0.9598, 0.8019], ["O", 0.8719, 0.7867, 0.7761], ["O", 0.0885, 0.5846, 0.7222], ["Zr", 0.2531, 0.324, 0.8787], ["O", 0.1517, 0.3303, 0.9578], ["O", 0.0211, 0.4112, 0.7726], ["O", 0.638, 0.6779, 0.7235], ["O", 0.8083, 0.1616, 0.6665], ["Ga", 0.8103, 0.008, 0.6868], ["Zr", 0.3227, 0.0192, 0.6923], ["Zr", 0.1659, 0.9916, 0.9289], ["O", 0.7158, 0.6825, 0.8551], ["Ga", 0.7996, 0.7767, 0.9416], ["O", 0.1794, 0.8363, 0.9574], ["Zr", 0.6761, 0.2054, 0.6941], ["Zr", 0.945, 0.4173, 0.817], ["O", 0.8724, 0.3294, 0.9145], ["O", 0.1648, 0.873, 0.7211], ["O", 0.8303, 0.1325, 0.96], ["O", 0.9771, 0.4673, 0.9623], ["O", 0.6696, 0.708, 0.9097], ["O", 0.3161, 0.6547, 0.9578]]}, "definitions": "The barrier for holes is the channel's valence edge less the insulator's, and that for electrons is the insulator's conduction edge less the channel's. By our own rule, the glass's valence edge passes over one filled level for every 20 anions, which in oxides usually puts it 0.2 to 0.7 eV under the highest, and with nitrogen can put it further. Its conduction edge passes over up to as many empty levels that are spread over fewer than ten atoms.", "run_times": ["r²SCAN and HSE06 on the channel's crystal (4 atoms): 11 s on 16 vCPUs (Intel Xeon).", "melt, quench and vibrations of the glass with PET-MAD, 6 runs (103 atoms): 2,707 to 3,228 s each on 4 vCPUs (AMD EPYC).", "r²SCAN relaxation of the glass in the DFT code, 6 runs (103 atoms): 132 to 308 s each on 16 vCPUs (AMD EPYC).", "levels of the glass in the DFT code, once with HSE06 and twice with dielectric-dependent PBE0, 6 runs (103 atoms): 269 to 403 s each on 16 vCPUs (AMD EPYC, Intel Xeon).", "melt and quench of the insulator on the channel with PET-MAD, 10 runs (286 atoms): 1,227 to 2,098 s each on 16 vCPUs (AMD EPYC).", "r²SCAN relaxation of the stack in the DFT code, 10 runs (376 atoms): 314 to 930 s each on 16 vCPUs (Intel Xeon)."]}